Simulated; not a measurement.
{"material": "Mo₃Ge on 3C-SiC(001)", "family": "contacts to silicon carbide", "design": {"semiconductor": "3C-SiC", "face": "(001)", "contact": "Mo3Ge"}, "name": "Mo₃Ge on 3C-SiC(001)", "semiconductor": "3C-SiC", "semiconductor_face": "(001)", "contact": "Mo3Ge", "contact_structure": "A15", "contact_space_group": "Pm-3n", "spin": "none, so any magnetic order is left out", "terminating_element": null, "segregated_element": null, "method": "Periodic cells of alternating semiconductor and contact, each with two interfaces and its own orientation of the contact, which takes the strain. The learned potential PET-MAD chose each cell's endings and arrangement. Our DFT code then relaxed all but the semiconductor's middle in r²SCAN (PAW, 480 eV). A barrier joins r²SCAN's Fermi level to the bulk's HSE06 band edges through the electrostatic potential in that middle, with spin–orbit coupling in the valence edge. It and the interface energy are means of the cell's two interfaces. The interface energy is against the bulk semiconductor and the strained contact, whose strain energy is the learned potential's, at the chemical potentials given, which are in the middle of any range that is left free, and against the pure element for any added atoms. That with no reservoir has each cell at the potentials that favour it least, of those that the two crystals allow. A relaxation has settled once its forces are under 0.12 eV/Å and the next step promises under 0.03 eV, or once they are under 0.35 eV/Å and two steps have gained under 0.03 eV.", "check_against_measurements": {"summary": "This method failed its comparison with measurements on such contacts. Against 8 published barriers of cleanly laid or reacted contacts on bare 6H-SiC, it was 0.39 eV off (root mean square), and 0.18 eV too high on average. Seven more, on oxygen-covered 3C-SiC, were 0.71 eV too low. Over all 15, the difference between two contacts was 0.51 eV off, which is worse than the 0.41 eV of predicting none, and had the right sign in only 12 of 23 pairs that differ by 0.2 eV or more. Most compounds, and interface energies, are unchecked. The calculated gaps are 0.11 to 0.14 eV under the measured ones in Hara's thesis (Kyoto University). So these values are this method's, and aren't known to be a real contact's.", "properties": {}}, "notes": ["with one cell, the barrier is that of the arrangement found, and another search could give a different one", "every interface is clean and at 0 K; the search lets the outer 3 to 4 Å of each crystal mix, which for a reactive metal can take up most or all of the contact, as that may be only 11 Å thick", "the search is short and can miss the lowest arrangement, and the barriers have no image lowering or band bending", "the k-mesh is shifted to leave out the zone's centre, so states at a band's very edge aren't sampled; a negative barrier means that the Fermi level lies in the band, and its size is rough", "VASP supplied the band edges' small steps from the k-mesh to the true extrema, and the spin–orbit shift"], "electron_barrier_eV": 0.42, "hole_barrier_eV": 1.8, "hse06_band_gap_eV": 2.22, "interface_energy_J_per_m2": 2.45, "interface_energy_with_no_reservoir_J_per_m2": 2.79, "values_are": "means over the cells", "cells_without_a_result": 0, "barrier_standard_error_eV": 0.27, "barrier_standard_error_is": "from the 0.27 eV by which such a contact's cells usually scatter", "chemical_potentials_against_the_elements_eV": {"Si": -0.36, "C": -0.36, "Mo": -0.11, "Ge": -0.32}, "cells": [{"contact_face": "(100)", "contact_strains_percent": [-1.3, -1.3], "area_angstrom2": 47.4, "formula": "C45Ge12Mo34Si50", "electron_barrier_eV": 0.42, "hole_barrier_eV": 1.8, "interface_energy_J_per_m2": 2.45, "k_mesh": [4, 4, 1], "largest_force_eV_per_angstrom": 0.13, "relaxation_settled": true, "thickest_mixed_layer_angstrom": 0.0, "contact_atoms": 46, "contact_atoms_over_3.6_angstrom_from_the_semiconductors": 30, "structure_from_the_learned_potential": {"lattice_angstrom": [[3.079, 6.157, 0.0], [-6.157, 3.079, 0.0], [-1.547, 1.529, 36.149]], "species": ["Ge", "Ge", "Mo", "Mo", "Mo", "Mo", "Mo", "Mo", "Mo", "Mo", "Mo", "Mo", "Ge", "Ge", "Si", "Si", "Si", "Si", "Si", "C", "C", "C", "C", "C", "Si", "Si", "Si", "Si", "Si", "C", "C", "C", "C", "C", "Si", "Si", "Si", "Si", "Si", "C", "C", "C", "C", "C", "Si", "Si", "Si", "Si", "Si", "C", "C", "C", "C", "C", "Si", "Si", "Si", "Si", "Si", "C", "C", "C", "C", "C", "Si", "Si", "Si", "Si", "Si", "C", "C", "C", "C", "C", "Si", "Si", "Si", "Si", "Si", "C", "C", "C", "C", "C", "Si", "Si", "Si", "Si", "Si", "C", "C", "C", "C", "C", "Si", "Si", "Si", "Si", "Si", "C", "C", "C", "C", "C", "Si", "Si", "Si", "Si", "Si", "Ge", "Ge", "Mo", "Mo", "Mo", "Mo", "Mo", "Mo", "Mo", "Mo", "Mo", "Mo", "Ge", "Ge", "Mo", "Mo", "Mo", "Mo", "Mo", "Mo", "Ge", "Ge", "Mo", "Mo", "Mo", "Mo", "Mo", "Mo", "Ge", "Ge", "Mo", "Mo"], "cartesian_positions_angstrom": [[-2.316, 5.4, -14.933], [-0.764, 0.773, -14.933], [0.368, 4.995, -14.924], [-0.372, 7.334, -14.922], [-4.234, 3.473, -14.906], [1.153, 2.7, -14.905], [-3.078, 7.704, -13.539], [-1.54, 3.086, -13.543], [-1.144, 5.782, -12.573], [1.144, 6.543, -12.571], [0.341, 1.23, -12.492], [-3.418, 4.939, -12.488], [-3.836, 2.323, -12.431], [0.755, 3.849, -12.431], [-1.254, 1.512, -10.389], [-1.832, 4.655, -10.387], [-1.891, 7.668, -10.322], [1.894, 4.652, -10.322], [-4.62, 4.622, -10.274], [-1.54, 3.084, -9.352], [1.569, 6.177, -9.247], [-1.568, 6.145, -9.246], [1.534, 3.114, -9.234], [-4.614, 3.053, -9.234], [0.0, 6.16, -8.206], [-3.068, 3.047, -8.195], [-0.011, 3.118, -8.195], [-6.146, 3.087, -8.132], [-3.089, 6.157, -8.131], [-0.01, 4.634, -7.093], [0.008, 7.687, -7.094], [-0.004, 1.57, -7.09], [-3.076, 4.594, -7.09], [-3.079, 7.701, -7.055], [-4.618, 4.62, -5.994], [-1.539, 1.543, -5.992], [-1.54, 4.618, -5.991], [1.53, 4.622, -5.986], [-1.531, 7.697, -5.986], [-4.618, 3.082, -4.903], [1.538, 3.08, -4.902], [1.538, 6.161, -4.901], [-1.54, 3.08, -4.902], [-1.539, 6.156, -4.901], [0.0, 6.157, -3.81], [-3.079, 3.079, -3.81], [-3.079, 6.157, -3.81], [0.0, 0.0, -3.81], [0.0, 3.079, -3.81], [-3.079, 1.539, -2.721], [-3.079, 4.618, -2.721], [-3.079, 7.696, -2.721], [0.0, 1.539, -2.721], [0.0, 4.618, -2.721], [1.539, 4.618, -1.633], [-1.539, 1.539, -1.633], [-1.539, 4.618, -1.633], [-1.539, 7.696, -1.633], [-4.618, 4.618, -1.633], [1.539, 6.157, -0.544], [-1.539, 3.079, -0.544], [-1.539, 6.157, -0.544], [-4.618, 3.079, -0.544], [1.539, 3.079, -0.544], [-3.079, 6.157, 0.544], [0.0, 0.0, 0.544], [0.0, 3.079, 0.544], [0.0, 6.157, 0.544], [-3.079, 3.079, 0.544], [-3.079, 7.696, 1.633], [0.0, 1.539, 1.633], [0.0, 4.618, 1.633], [-3.079, 1.539, 1.633], [-3.079, 4.618, 1.633], [-1.539, 4.618, 2.721], [-1.539, 7.696, 2.721], [-4.618, 4.618, 2.721], [1.539, 4.618, 2.721], [-1.539, 1.539, 2.721], [-1.539, 6.157, 3.81], [-4.618, 3.079, 3.81], [1.539, 3.079, 3.81], [1.539, 6.157, 3.81], [-1.539, 3.079, 3.81], [0.0, 3.076, 4.901], [0.001, 6.155, 4.9], [-3.08, 3.069, 4.895], [-3.077, 6.163, 4.895], [-0.001, -0.001, 4.9], [-3.078, 4.615, 5.964], [-0.028, 1.533, 5.998], [0.028, 4.618, 5.997], [-0.013, 7.686, 6.001], [-3.066, 7.703, 6.002], [-4.622, 4.626, 7.04], [-1.534, 4.603, 7.039], [1.575, 4.626, 7.104], [-1.575, 1.525, 7.102], [-1.539, 7.693, 7.114], [-1.571, 3.07, 8.141], [-4.586, 6.158, 8.142], [-4.635, 3.104, 8.155], [-1.522, 6.123, 8.153], [1.538, 6.154, 8.259], [0.0, 3.076, 9.182], [-3.109, 3.43, 9.227], [-3.042, 5.798, 9.227], [0.03, 0.294, 9.295], [-0.031, 5.862, 9.295], [-2.309, 2.292, 11.337], [-3.86, 6.94, 11.342], [0.31, 1.877, 11.402], [-0.319, 4.27, 11.402], [-1.168, 6.545, 11.475], [-5.005, 2.678, 11.482], [-3.084, 4.615, 12.448], [1.534, 6.157, 12.45], [-1.162, 2.689, 13.811], [1.143, 3.46, 13.812], [-3.458, 1.906, 13.826], [-2.717, 7.322, 13.83], [-0.78, 5.38, 13.841], [-5.388, 3.852, 13.843], [-3.085, 4.616, 14.975], [1.533, 6.154, 14.994], [-0.391, 4.23, 16.287], [-5.009, 2.691, 16.288], [-1.164, 6.543, 16.289], [0.374, 1.925, 16.289], [-2.315, 2.31, 16.292], [-3.857, 6.922, 16.294], [-3.085, 4.615, 17.527], [1.532, 6.154, 17.53], [-1.164, 2.691, 18.768], [-2.702, 7.308, 18.768], [1.143, 3.456, 18.769], [-3.476, 1.918, 18.768], [-0.772, 5.383, 18.765], [-5.396, 3.847, 18.765], [-3.086, 4.615, 20.062], [1.532, 6.155, 20.083]]}, "structure_relaxed_in_r2scan": {"lattice_angstrom": [[3.079, 6.157, 0.0], [-6.157, 3.079, 0.0], [-1.549, 1.535, 36.138]], "species": ["Ge", "Ge", "Mo", "Mo", "Mo", "Mo", "Mo", "Mo", "Mo", "Mo", "Mo", "Mo", "Ge", "Ge", "Si", "Si", "Si", "Si", "Si", "C", "C", "C", "C", "C", "Si", "Si", "Si", "Si", "Si", "C", "C", "C", "C", "C", "Si", "Si", "Si", "Si", "Si", "C", "C", "C", "C", "C", "Si", "Si", "Si", "Si", "Si", "C", "C", "C", "C", "C", "Si", "Si", "Si", "Si", "Si", "C", "C", "C", "C", "C", "Si", "Si", "Si", "Si", "Si", "C", "C", "C", "C", "C", "Si", "Si", "Si", "Si", "Si", "C", "C", "C", "C", "C", "Si", "Si", "Si", "Si", "Si", "C", "C", "C", "C", "C", "Si", "Si", "Si", "Si", "Si", "C", "C", "C", "C", "C", "Si", "Si", "Si", "Si", "Si", "Ge", "Ge", "Mo", "Mo", "Mo", "Mo", "Mo", "Mo", "Mo", "Mo", "Mo", "Mo", "Ge", "Ge", "Mo", "Mo", "Mo", "Mo", "Mo", "Mo", "Ge", "Ge", "Mo", "Mo", "Mo", "Mo", "Mo", "Mo", "Ge", "Ge", "Mo", "Mo"], "cartesian_positions_angstrom": [[-2.312, 5.389, -14.93], [-0.769, 0.775, -14.929], [0.37, 4.99, -14.92], [-0.372, 7.332, -14.92], [-4.237, 3.462, -14.91], [1.157, 2.703, -14.908], [-3.08, 7.7, -13.512], [-1.54, 3.083, -13.5], [-1.168, 5.83, -12.547], [1.166, 6.494, -12.547], [0.341, 1.235, -12.49], [-3.42, 4.928, -12.49], [-3.825, 2.322, -12.455], [0.744, 3.842, -12.453], [-1.243, 1.503, -10.39], [-1.836, 4.657, -10.391], [-1.89, 7.653, -10.308], [1.89, 4.661, -10.307], [-4.618, 4.619, -10.274], [-1.539, 3.08, -9.361], [1.565, 6.18, -9.226], [-1.566, 6.135, -9.225], [1.537, 3.11, -9.23], [-4.616, 3.048, -9.23], [-0.0, 6.158, -8.192], [-3.066, 3.041, -8.198], [-0.013, 3.117, -8.198], [-6.147, 3.085, -8.123], [-3.089, 6.152, -8.122], [-0.009, 4.628, -7.085], [0.009, 7.688, -7.085], [-0.001, 1.567, -7.085], [-3.078, 4.59, -7.085], [-3.079, 7.697, -7.05], [-4.618, 4.618, -5.992], [-1.538, 1.541, -5.991], [-1.54, 4.617, -5.991], [1.53, 4.619, -5.984], [-1.53, 7.696, -5.984], [-4.618, 3.08, -4.899], [1.539, 3.077, -4.899], [1.538, 6.159, -4.898], [-1.539, 3.079, -4.9], [-1.538, 6.155, -4.899], [0.0, 6.157, -3.81], [-3.079, 3.079, -3.81], [-3.079, 6.157, -3.81], [0.0, 0.0, -3.81], [0.0, 3.079, -3.81], [-3.079, 1.539, -2.721], [-3.079, 4.618, -2.721], [-3.079, 7.696, -2.721], [0.0, 1.539, -2.721], [0.0, 4.618, -2.721], [1.539, 4.618, -1.633], [-1.539, 1.539, -1.633], [-1.539, 4.618, -1.633], [-1.539, 7.696, -1.633], [-4.618, 4.618, -1.633], [1.539, 6.157, -0.544], [-1.539, 3.079, -0.544], [-1.539, 6.157, -0.544], [-4.618, 3.079, -0.544], [1.539, 3.079, -0.544], [-3.079, 6.157, 0.544], [0.0, 0.0, 0.544], [0.0, 3.079, 0.544], [0.0, 6.157, 0.544], [-3.079, 3.079, 0.544], [-3.079, 7.696, 1.633], [0.0, 1.539, 1.633], [0.0, 4.618, 1.633], [-3.079, 1.539, 1.633], [-3.079, 4.618, 1.633], [-1.539, 4.618, 2.721], [-1.539, 7.696, 2.721], [-4.618, 4.618, 2.721], [1.539, 4.618, 2.721], [-1.539, 1.539, 2.721], [-1.539, 6.157, 3.81], [-4.618, 3.079, 3.81], [1.539, 3.079, 3.81], [1.539, 6.157, 3.81], [-1.539, 3.079, 3.81], [0.0, 3.078, 4.902], [0.002, 6.156, 4.902], [-3.079, 3.07, 4.896], [-3.078, 6.166, 4.896], [-0.001, 0.0, 4.902], [-3.079, 4.618, 5.961], [-0.027, 1.537, 5.996], [0.029, 4.618, 5.995], [-0.009, 7.688, 5.996], [-3.068, 7.705, 5.997], [-4.623, 4.628, 7.035], [-1.532, 4.607, 7.031], [1.578, 4.63, 7.109], [-1.576, 1.525, 7.108], [-1.538, 7.696, 7.103], [-1.568, 3.076, 8.138], [-4.585, 6.159, 8.143], [-4.64, 3.104, 8.138], [-1.515, 6.129, 8.134], [1.539, 6.156, 8.272], [0.0, 3.08, 9.185], [-3.118, 3.428, 9.215], [-3.031, 5.805, 9.221], [0.037, 0.293, 9.302], [-0.039, 5.858, 9.301], [-2.312, 2.282, 11.359], [-3.871, 6.949, 11.371], [0.298, 1.882, 11.401], [-0.316, 4.278, 11.402], [-1.228, 6.528, 11.448], [-4.967, 2.706, 11.467], [-3.093, 4.616, 12.424], [1.528, 6.158, 12.411], [-1.172, 2.699, 13.818], [1.147, 3.462, 13.823], [-3.458, 1.91, 13.828], [-2.723, 7.327, 13.834], [-0.781, 5.388, 13.836], [-5.403, 3.852, 13.844], [-3.09, 4.619, 14.956], [1.526, 6.156, 14.959], [-0.395, 4.25, 16.308], [-5.007, 2.713, 16.293], [-1.172, 6.522, 16.293], [0.371, 1.908, 16.309], [-2.322, 2.309, 16.266], [-3.858, 6.927, 16.269], [-3.09, 4.618, 17.527], [1.528, 6.158, 17.522], [-1.182, 2.695, 18.741], [-2.724, 7.318, 18.756], [1.16, 3.462, 18.74], [-3.454, 1.918, 18.756], [-0.781, 5.389, 18.782], [-5.398, 3.846, 18.782], [-3.09, 4.617, 20.09], [1.528, 6.157, 20.093]]}}], "notes_on_the_results": {"notes": ["the search could add or remove atoms at the chemical potentials given, as if from a reservoir, and the interface energy includes what that gained; had the two crystals been their only source, with pure elements left over, the same cells would give 2.79 J/m², or less if those elements reacted in turn"]}, "run_times": ["structure search with the learned potential PET-MAD (141 atoms): 954 s on 16 vCPUs (AMD EPYC).", "r²SCAN relaxation in our DFT code (141 atoms): 121 s on 16 vCPUs (AMD EPYC).", "r²SCAN single point in our DFT code (141 atoms): 389 s on 16 vCPUs (AMD EPYC)."]}